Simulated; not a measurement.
{"series": "On fluorides and fluorinated surfaces, a metal atom takes 4 CH₃COO in exchange for the surface's halide", "what_changes": "the surface", "about": "These values are gathered from the members' own records, and the series may have further members that aren't given here. A pair of members is compared in the methods that have both. The methods disagree on it if two put it in opposite orders, each by more than any stated margin, and it's otherwise too close to tell if one is within that margin. Signs are counted likewise. A percentage is null where the mean size is within the margin. Agreement between methods doesn't show that they're right.", "quantities": [{"quantity": "the energy to take up the last ligand from its acid, in eV", "methods_and_checks": ["A model of a step in thermal atomic layer etching. Materials and reagents are varied systematically, so this pair needn't be a known or workable etch. Each value is the energy of its equation's right side less the left, so a large positive one is a very unfavourable step. What isn't in square brackets is a gas. Each gas is the one written molecule, though some would condense or form dimers, as those of Al and Ga do strongly. Plane-wave PAW DFT, with no zero-point terms. Learned potentials proposed the structures, r²SCAN+rVV10 converged them, and any other method is a single point on those. RPBE has no dispersion term, so can put a state that dispersion binds, as it does a large adsorbed molecule, far too high. This sort missed our check against the temperatures at which chlorosilanes and TiCl₄ begin to etch fluoride powders, which tests only an order. Over 17 cases, the energy of an atom's whole removal from one flat face in r²SCAN+rVV10 put 28 of 38 like pairs (74%) in the measured order, where the mark was 75% and chance gives 50%. Those cases rest on seven slabs, and no other ligand or sort of surface was tested. With two or more ligands on the atom, one search alone can miss a far lower form. "], "members": [{"member": "HfF₄(100)", "note": "[Hf with 3 CH₃COO] + CH₃COOH → [Hf with 4 CH₃COO] + HF. By a learned potential, the surface with 4 CH₃COO on its Hf atom and 4 F fewer is metastable by about 0.9 eV.", "r²SCAN+rVV10": 0.85, "HSE06-D3(BJ)": 0.97, "rev-vdW-DF2": 0.9, "RPBE": 1.59, "ωB97M-V": 0.74}, {"member": "SnF₄(001)", "note": "[Sn with 3 CH₃COO] + CH₃COOH → [Sn with 4 CH₃COO] + HF. With 3 CH₃COO, the Sn atom has moved 2.3 Å from its site, and is already partly removed. With 4 CH₃COO, the Sn atom has moved 3.0 Å from its site, and is already partly removed.", "r²SCAN+rVV10": -0.1, "HSE06-D3(BJ)": -0.2, "rev-vdW-DF2": -0.12, "RPBE": 0.21, "ωB97M-V": -0.18}, {"member": "fluorinated monoclinic HfO₂(-111), with 18.3 F per nm²", "note": "[Hf with 3 CH₃COO] + CH₃COOH → [Hf with 4 CH₃COO] + HF. It starts from a rebuilt surface, 1.19 eV below the prepared one in r²SCAN+rVV10, in which the Hf atom has already come out onto the surface, 6.3 Å from its site, and has 6 F as neighbours. An O and an F have also traded sites 8 Å from that atom, which gives 0.2 eV of that gain. With 3 CH₃COO, 1 of the surface's own O has changed site. That state's energy includes this, on which the methods can differ much. With 3 CH₃COO, the Hf atom has moved 5.7 Å from its place in the rebuilt surface. With 4 CH₃COO, 1 of the surface's own O has changed site. That state's energy includes this, on which the methods can differ much. With 4 CH₃COO, the Hf atom has moved 5.6 Å from its place in the rebuilt surface. The whole face can rebuild to a lower form. Its own record lists a doubt.", "r²SCAN+rVV10": -0.37, "HSE06-D3(BJ)": -0.4, "rev-vdW-DF2": -0.25, "RPBE": 0.51, "ωB97M-V": -0.47}, {"member": "fluorinated monoclinic ZrO₂(-111), with 18.0 F per nm²", "note": "[Zr with 3 CH₃COO] + CH₃COOH → [Zr with 4 CH₃COO] + HF. It starts from a rebuilt surface, 0.85 eV below the prepared one in r²SCAN+rVV10, in which the Zr atom has already come out onto the surface, 6.4 Å from its site, and has 6 F as neighbours. An O and an F have also traded sites 8 Å from that atom, which gives 0.2 eV of that gain. With 3 CH₃COO, 1 of the surface's own O has changed site. That state's energy includes this, on which the methods can differ much. With 3 CH₃COO, the Zr atom has moved 5.7 Å from its place in the rebuilt surface. With 4 CH₃COO, 1 of the surface's own O has changed site. That state's energy includes this, on which the methods can differ much. With 4 CH₃COO, the Zr atom has moved 5.7 Å from its place in the rebuilt surface. The whole face can rebuild to a lower form. Its own record lists a doubt.", "r²SCAN+rVV10": -0.34, "HSE06-D3(BJ)": -0.36, "rev-vdW-DF2": -0.22, "RPBE": 0.54, "ωB97M-V": -0.42}, {"member": "β-ZrF₄(100)", "note": "[Zr with 3 CH₃COO] + CH₃COOH → [Zr with 4 CH₃COO] + HF. By a learned potential, the surface with 4 CH₃COO on its Zr atom and 4 F fewer is metastable by about 0.7 eV.", "r²SCAN+rVV10": 0.81, "HSE06-D3(BJ)": 0.99, "rev-vdW-DF2": 0.87, "RPBE": 1.77, "ωB97M-V": 0.77}, {"member": "β-ZrF₄(100) with one added ZrF₄ unit", "note": "[Zr with 3 CH₃COO] + CH₃COOH → [Zr with 4 CH₃COO] + HF. It starts from a rebuilt surface, 0.06 eV below the prepared one in r²SCAN+rVV10, in which the Zr atom has 6 F as neighbours. HSE06-D3(BJ), rev-vdW-DF2 and above all RPBE put the prepared surface below the rebuilt one, which shifts their values wherever only one side is rebuilt. Its own record lists a doubt.", "r²SCAN+rVV10": 0.04, "HSE06-D3(BJ)": 0.19, "rev-vdW-DF2": 0.18, "RPBE": 0.8, "ωB97M-V": 0.05}], "agreement": {"margin": 0.03, "all methods but RPBE": {"on_each_member's_sign": {"agree": 6, "disagree": 0}, "on_each_pair's_order": {"agree": 13, "disagree": 0, "too_close_to_tell": 2}}, "all methods": {"on_each_member's_sign": {"agree": 3, "disagree": 3}, "on_each_pair's_order": {"agree": 11, "disagree": 3, "too_close_to_tell": 1}}, "HSE06-D3(BJ) against r²SCAN+rVV10": {"on_each_member's_sign": {"agree": 6, "disagree": 0}, "on_each_pair's_order": {"agree": 13, "disagree": 0, "too_close_to_tell": 2}, "mean_difference": 0.05, "mean_absolute_difference_as_percent_of_the_mean_size": 23.9, "mean_absolute_difference_in_changes_between_members_as_percent_of_their_mean_size": 21.5}, "rev-vdW-DF2 against r²SCAN+rVV10": {"on_each_member's_sign": {"agree": 6, "disagree": 0}, "on_each_pair's_order": {"agree": 13, "disagree": 0, "too_close_to_tell": 2}, "mean_difference": 0.0783, "mean_absolute_difference_as_percent_of_the_mean_size": 20.3, "mean_absolute_difference_in_changes_between_members_as_percent_of_their_mean_size": 11.0}, "ωB97M-V against r²SCAN+rVV10": {"on_each_member's_sign": {"agree": 6, "disagree": 0}, "on_each_pair's_order": {"agree": 13, "disagree": 0, "too_close_to_tell": 2}, "mean_difference": -0.0667, "mean_absolute_difference_as_percent_of_the_mean_size": 16.7, "mean_absolute_difference_in_changes_between_members_as_percent_of_their_mean_size": 8.0}, "RPBE against r²SCAN+rVV10": {"on_each_member's_sign": {"agree": 3, "disagree": 3}, "on_each_pair's_order": {"agree": 11, "disagree": 3, "too_close_to_tell": 1}, "mean_difference": 0.755, "mean_absolute_difference_as_percent_of_the_mean_size": 180.5, "mean_absolute_difference_in_changes_between_members_as_percent_of_their_mean_size": 39.1}}}, {"quantity": "the energy for the atom to leave with its ligands, in eV", "methods_and_checks": ["A model of a step in thermal atomic layer etching. Materials and reagents are varied systematically, so this pair needn't be a known or workable etch. Each value is the energy of its equation's right side less the left, so a large positive one is a very unfavourable step. What isn't in square brackets is a gas. Each gas is the one written molecule, though some would condense or form dimers, as those of Al and Ga do strongly. Plane-wave PAW DFT, with no zero-point terms. Learned potentials proposed the structures, r²SCAN+rVV10 converged them, and any other method is a single point on those. RPBE has no dispersion term, so can put a state that dispersion binds, as it does a large adsorbed molecule, far too high. This sort missed our check against the temperatures at which chlorosilanes and TiCl₄ begin to etch fluoride powders, which tests only an order. Over 17 cases, the energy of an atom's whole removal from one flat face in r²SCAN+rVV10 put 28 of 38 like pairs (74%) in the measured order, where the mark was 75% and chance gives 50%. Those cases rest on seven slabs, and no other ligand or sort of surface was tested. With two or more ligands on the atom, one search alone can miss a far lower form. "], "members": [{"member": "HfF₄(100)", "note": "[Hf with 4 CH₃COO] → [vacancy] + Hf(CH₃COO)₄. By a learned potential, the surface with 4 CH₃COO on its Hf atom and 4 F fewer is metastable by about 0.9 eV.", "r²SCAN+rVV10": 4.78, "HSE06-D3(BJ)": 4.25, "rev-vdW-DF2": 3.55, "RPBE": -0.3, "ωB97M-V": 5.03}, {"member": "SnF₄(001)", "note": "[Sn with 4 CH₃COO] → [vacancy] + Sn(CH₃COO)₄. With 4 CH₃COO, the Sn atom has moved 3.0 Å from its site, and is already partly removed.", "r²SCAN+rVV10": 4.16, "HSE06-D3(BJ)": 3.89, "rev-vdW-DF2": 3.18, "RPBE": 0.78, "ωB97M-V": 4.18}, {"member": "fluorinated monoclinic HfO₂(-111), with 18.3 F per nm²", "note": "[Hf with 4 CH₃COO] → [vacancy] + Hf(CH₃COO)₄. It starts from a rebuilt surface, 1.19 eV below the prepared one in r²SCAN+rVV10, in which the Hf atom has already come out onto the surface, 6.3 Å from its site, and has 6 F as neighbours. An O and an F have also traded sites 8 Å from that atom, which gives 0.2 eV of that gain. With 4 CH₃COO, 1 of the surface's own O has changed site. That state's energy includes this, on which the methods can differ much. With 4 CH₃COO, the Hf atom has moved 5.6 Å from its place in the rebuilt surface. The whole face can rebuild to a lower form. Its own record lists a doubt.", "r²SCAN+rVV10": 4.95, "HSE06-D3(BJ)": 4.86, "rev-vdW-DF2": 3.95, "RPBE": 0.23, "ωB97M-V": 5.28}, {"member": "fluorinated monoclinic ZrO₂(-111), with 18.0 F per nm²", "note": "[Zr with 4 CH₃COO] → [vacancy] + Zr(CH₃COO)₄. It starts from a rebuilt surface, 0.85 eV below the prepared one in r²SCAN+rVV10, in which the Zr atom has already come out onto the surface, 6.4 Å from its site, and has 6 F as neighbours. An O and an F have also traded sites 8 Å from that atom, which gives 0.2 eV of that gain. With 4 CH₃COO, 1 of the surface's own O has changed site. That state's energy includes this, on which the methods can differ much. With 4 CH₃COO, the Zr atom has moved 5.7 Å from its place in the rebuilt surface. The whole face can rebuild to a lower form. Its own record lists a doubt.", "r²SCAN+rVV10": 4.76, "HSE06-D3(BJ)": 4.77, "rev-vdW-DF2": 3.88, "RPBE": 0.17, "ωB97M-V": 5.11}, {"member": "β-ZrF₄(100)", "note": "[Zr with 4 CH₃COO] → [vacancy] + Zr(CH₃COO)₄. By a learned potential, the surface with 4 CH₃COO on its Zr atom and 4 F fewer is metastable by about 0.7 eV.", "r²SCAN+rVV10": 4.45, "HSE06-D3(BJ)": 3.98, "rev-vdW-DF2": 3.3, "RPBE": -0.76, "ωB97M-V": 4.62}, {"member": "β-ZrF₄(100) with one added ZrF₄ unit", "note": "[Zr with 4 CH₃COO] → [vacancy] + Zr(CH₃COO)₄. It starts from a rebuilt surface, 0.06 eV below the prepared one in r²SCAN+rVV10, in which the Zr atom has 6 F as neighbours. HSE06-D3(BJ), rev-vdW-DF2 and above all RPBE put the prepared surface below the rebuilt one, which shifts their values wherever only one side is rebuilt. Its own record lists a doubt.", "r²SCAN+rVV10": 3.8, "HSE06-D3(BJ)": 3.36, "rev-vdW-DF2": 2.93, "RPBE": -0.18, "ωB97M-V": 3.93}], "agreement": {"margin": 0.03, "all methods but RPBE": {"on_each_member's_sign": {"agree": 6, "disagree": 0}, "on_each_pair's_order": {"agree": 14, "disagree": 0, "too_close_to_tell": 1}}, "all methods": {"on_each_member's_sign": {"agree": 3, "disagree": 3}, "on_each_pair's_order": {"agree": 8, "disagree": 6, "too_close_to_tell": 1}}, "HSE06-D3(BJ) against r²SCAN+rVV10": {"on_each_member's_sign": {"agree": 6, "disagree": 0}, "on_each_pair's_order": {"agree": 14, "disagree": 0, "too_close_to_tell": 1}, "mean_difference": -0.298, "mean_absolute_difference_as_percent_of_the_mean_size": 6.7, "mean_absolute_difference_in_changes_between_members_as_percent_of_their_mean_size": 50.6}, "rev-vdW-DF2 against r²SCAN+rVV10": {"on_each_member's_sign": {"agree": 6, "disagree": 0}, "on_each_pair's_order": {"agree": 14, "disagree": 0, "too_close_to_tell": 1}, "mean_difference": -1.02, "mean_absolute_difference_as_percent_of_the_mean_size": 22.7, "mean_absolute_difference_in_changes_between_members_as_percent_of_their_mean_size": 33.2}, "ωB97M-V against r²SCAN+rVV10": {"on_each_member's_sign": {"agree": 6, "disagree": 0}, "on_each_pair's_order": {"agree": 14, "disagree": 0, "too_close_to_tell": 1}, "mean_difference": 0.208, "mean_absolute_difference_as_percent_of_the_mean_size": 4.6, "mean_absolute_difference_in_changes_between_members_as_percent_of_their_mean_size": 29.4}, "RPBE against r²SCAN+rVV10": {"on_each_member's_sign": {"agree": 3, "disagree": 3}, "on_each_pair's_order": {"agree": 8, "disagree": 6, "too_close_to_tell": 1}, "mean_difference": -4.49, "mean_absolute_difference_as_percent_of_the_mean_size": 100.2, "mean_absolute_difference_in_changes_between_members_as_percent_of_their_mean_size": 158.8}}}, {"quantity": "the energy of the whole removal from this site, in eV", "methods_and_checks": ["A model of a step in thermal atomic layer etching. Materials and reagents are varied systematically, so this pair needn't be a known or workable etch. Each value is the energy of its equation's right side less the left, so a large positive one is a very unfavourable step. What isn't in square brackets is a gas. Each gas is the one written molecule, though some would condense or form dimers, as those of Al and Ga do strongly. Plane-wave PAW DFT, with no zero-point terms. Learned potentials proposed the structures, r²SCAN+rVV10 converged them, and any other method is a single point on those. RPBE has no dispersion term, so can put a state that dispersion binds, as it does a large adsorbed molecule, far too high. This sort missed our check against the temperatures at which chlorosilanes and TiCl₄ begin to etch fluoride powders, which tests only an order. Over 17 cases, the energy of an atom's whole removal from one flat face in r²SCAN+rVV10 put 28 of 38 like pairs (74%) in the measured order, where the mark was 75% and chance gives 50%. Those cases rest on seven slabs, and no other ligand or sort of surface was tested. With two or more ligands on the atom, one search alone can miss a far lower form. "], "members": [{"member": "HfF₄(100)", "note": "[surface] + 4 CH₃COOH → [vacancy] + Hf(CH₃COO)₄ + 4 HF.", "r²SCAN+rVV10": 3.88, "HSE06-D3(BJ)": 3.58, "rev-vdW-DF2": 3.24, "RPBE": 2.21, "ωB97M-V": 3.82}, {"member": "SnF₄(001)", "note": "[surface] + 4 CH₃COOH → [vacancy] + Sn(CH₃COO)₄ + 4 HF.", "r²SCAN+rVV10": 3.85, "HSE06-D3(BJ)": 3.56, "rev-vdW-DF2": 2.75, "RPBE": 1.76, "ωB97M-V": 3.7}, {"member": "fluorinated monoclinic HfO₂(-111), with 18.3 F per nm²", "note": "[surface] + 4 CH₃COOH → [vacancy] + Hf(CH₃COO)₄ + 4 HF. It starts from a rebuilt surface, 1.19 eV below the prepared one in r²SCAN+rVV10, in which the Hf atom has already come out onto the surface, 6.3 Å from its site, and has 6 F as neighbours. An O and an F have also traded sites 8 Å from that atom, which gives 0.2 eV of that gain. The whole face can rebuild to a lower form. Its own record lists a doubt.", "r²SCAN+rVV10": 3.01, "HSE06-D3(BJ)": 2.94, "rev-vdW-DF2": 2.73, "RPBE": 2.43, "ωB97M-V": 3.0}, {"member": "fluorinated monoclinic ZrO₂(-111), with 18.0 F per nm²", "note": "[surface] + 4 CH₃COOH → [vacancy] + Zr(CH₃COO)₄ + 4 HF. It starts from a rebuilt surface, 0.85 eV below the prepared one in r²SCAN+rVV10, in which the Zr atom has already come out onto the surface, 6.4 Å from its site, and has 6 F as neighbours. An O and an F have also traded sites 8 Å from that atom, which gives 0.2 eV of that gain. The whole face can rebuild to a lower form. Its own record lists a doubt.", "r²SCAN+rVV10": 3.03, "HSE06-D3(BJ)": 2.97, "rev-vdW-DF2": 2.75, "RPBE": 2.43, "ωB97M-V": 3.04}, {"member": "β-ZrF₄(100)", "note": "[surface] + 4 CH₃COOH → [vacancy] + Zr(CH₃COO)₄ + 4 HF.", "r²SCAN+rVV10": 3.82, "HSE06-D3(BJ)": 3.6, "rev-vdW-DF2": 3.22, "RPBE": 2.19, "ωB97M-V": 3.82}, {"member": "β-ZrF₄(100) with one added ZrF₄ unit", "note": "[surface] + 4 CH₃COOH → [vacancy] + Zr(CH₃COO)₄ + 4 HF. It starts from a rebuilt surface, 0.06 eV below the prepared one in r²SCAN+rVV10, in which the Zr atom has 6 F as neighbours. HSE06-D3(BJ), rev-vdW-DF2 and above all RPBE put the prepared surface below the rebuilt one, which shifts their values wherever only one side is rebuilt. Its own record lists a doubt.", "r²SCAN+rVV10": 2.47, "HSE06-D3(BJ)": 2.04, "rev-vdW-DF2": 1.87, "RPBE": 0.67, "ωB97M-V": 2.45}], "agreement": {"margin": 0.03, "all methods but RPBE": {"on_each_member's_sign": {"agree": 6, "disagree": 0}, "on_each_pair's_order": {"agree": 9, "disagree": 0, "too_close_to_tell": 6}}, "all methods": {"on_each_member's_sign": {"agree": 6, "disagree": 0}, "on_each_pair's_order": {"agree": 5, "disagree": 6, "too_close_to_tell": 4}}, "HSE06-D3(BJ) against r²SCAN+rVV10": {"on_each_member's_sign": {"agree": 6, "disagree": 0}, "on_each_pair's_order": {"agree": 11, "disagree": 0, "too_close_to_tell": 4}, "mean_difference": -0.228, "mean_absolute_difference_as_percent_of_the_mean_size": 6.8, "mean_absolute_difference_in_changes_between_members_as_percent_of_their_mean_size": 25.2}, "rev-vdW-DF2 against r²SCAN+rVV10": {"on_each_member's_sign": {"agree": 6, "disagree": 0}, "on_each_pair's_order": {"agree": 9, "disagree": 0, "too_close_to_tell": 6}, "mean_difference": -0.583, "mean_absolute_difference_as_percent_of_the_mean_size": 17.4, "mean_absolute_difference_in_changes_between_members_as_percent_of_their_mean_size": 50.0}, "ωB97M-V against r²SCAN+rVV10": {"on_each_member's_sign": {"agree": 6, "disagree": 0}, "on_each_pair's_order": {"agree": 11, "disagree": 0, "too_close_to_tell": 4}, "mean_difference": -0.0383, "mean_absolute_difference_as_percent_of_the_mean_size": 1.2, "mean_absolute_difference_in_changes_between_members_as_percent_of_their_mean_size": 9.6}, "RPBE against r²SCAN+rVV10": {"on_each_member's_sign": {"agree": 6, "disagree": 0}, "on_each_pair's_order": {"agree": 5, "disagree": 6, "too_close_to_tell": 4}, "mean_difference": -1.39, "mean_absolute_difference_as_percent_of_the_mean_size": 41.7, "mean_absolute_difference_in_changes_between_members_as_percent_of_their_mean_size": 108.0}}}, {"quantity": "the energy of the whole removal from the bulk crystal, in eV", "methods_and_checks": ["A model of a step in thermal atomic layer etching. Materials and reagents are varied systematically, so this pair needn't be a known or workable etch. Each value is the energy of its equation's right side less the left, so a large positive one is a very unfavourable step. What isn't in square brackets is a gas. Each gas is the one written molecule, though some would condense or form dimers, as those of Al and Ga do strongly. Plane-wave PAW DFT, with no zero-point terms. Learned potentials proposed the structures, r²SCAN+rVV10 converged them, and any other method is a single point on those. RPBE has no dispersion term, so can put a state that dispersion binds, as it does a large adsorbed molecule, far too high. This sort missed our check against the temperatures at which chlorosilanes and TiCl₄ begin to etch fluoride powders, which tests only an order. Over 17 cases, the energy of an atom's whole removal from one flat face in r²SCAN+rVV10 put 28 of 38 like pairs (74%) in the measured order, where the mark was 75% and chance gives 50%. Those cases rest on seven slabs, and no other ligand or sort of surface was tested. With two or more ligands on the atom, one search alone can miss a far lower form. "], "members": [{"member": "HfF₄(100)", "note": "[Hf's share of the crystal] + 4 CH₃COOH → Hf(CH₃COO)₄ + 4 HF. It doesn't depend on the face.", "r²SCAN+rVV10": 2.96, "HSE06-D3(BJ)": 2.74, "rev-vdW-DF2": 2.52, "RPBE": 1.89, "ωB97M-V": 2.9}, {"member": "SnF₄(001)", "note": "[Sn's share of the crystal] + 4 CH₃COOH → Sn(CH₃COO)₄ + 4 HF. It doesn't depend on the face.", "r²SCAN+rVV10": 1.42, "HSE06-D3(BJ)": 1.26, "rev-vdW-DF2": 0.94, "RPBE": 0.59, "ωB97M-V": 1.37}, {"member": "β-ZrF₄(100)", "note": "[Zr's share of the crystal] + 4 CH₃COOH → Zr(CH₃COO)₄ + 4 HF. It doesn't depend on the face.", "r²SCAN+rVV10": 2.97, "HSE06-D3(BJ)": 2.79, "rev-vdW-DF2": 2.55, "RPBE": 1.91, "ωB97M-V": 2.95}, {"member": "β-ZrF₄(100) with one added ZrF₄ unit", "note": "[Zr's share of the crystal] + 4 CH₃COOH → Zr(CH₃COO)₄ + 4 HF. It doesn't depend on the face. Its own record lists a doubt.", "r²SCAN+rVV10": 2.97, "HSE06-D3(BJ)": 2.79, "rev-vdW-DF2": 2.55, "RPBE": 1.91, "ωB97M-V": 2.95}], "agreement": {"margin": 0.03, "all methods but RPBE": {"on_each_member's_sign": {"agree": 4, "disagree": 0}, "on_each_pair's_order": {"agree": 3, "disagree": 0, "too_close_to_tell": 3}}, "all methods": {"on_each_member's_sign": {"agree": 4, "disagree": 0}, "on_each_pair's_order": {"agree": 3, "disagree": 0, "too_close_to_tell": 3}}, "HSE06-D3(BJ) against r²SCAN+rVV10": {"on_each_member's_sign": {"agree": 4, "disagree": 0}, "on_each_pair's_order": {"agree": 3, "disagree": 0, "too_close_to_tell": 3}, "mean_difference": -0.185, "mean_absolute_difference_as_percent_of_the_mean_size": 7.2, "mean_absolute_difference_in_changes_between_members_as_percent_of_their_mean_size": 3.9}, "rev-vdW-DF2 against r²SCAN+rVV10": {"on_each_member's_sign": {"agree": 4, "disagree": 0}, "on_each_pair's_order": {"agree": 3, "disagree": 0, "too_close_to_tell": 3}, "mean_difference": -0.44, "mean_absolute_difference_as_percent_of_the_mean_size": 17.1, "mean_absolute_difference_in_changes_between_members_as_percent_of_their_mean_size": 4.3}, "ωB97M-V against r²SCAN+rVV10": {"on_each_member's_sign": {"agree": 4, "disagree": 0}, "on_each_pair's_order": {"agree": 3, "disagree": 0, "too_close_to_tell": 3}, "mean_difference": -0.0375, "mean_absolute_difference_as_percent_of_the_mean_size": 1.5, "mean_absolute_difference_in_changes_between_members_as_percent_of_their_mean_size": 3.2}, "RPBE against r²SCAN+rVV10": {"on_each_member's_sign": {"agree": 4, "disagree": 0}, "on_each_pair's_order": {"agree": 3, "disagree": 0, "too_close_to_tell": 3}, "mean_difference": -1.01, "mean_absolute_difference_as_percent_of_the_mean_size": 39.0, "mean_absolute_difference_in_changes_between_members_as_percent_of_their_mean_size": 15.5}}}]}